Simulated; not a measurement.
{"formula": "Pr5Bi3", "space_group": "P6_3/mcm", "property": "magnetic ground state among collinear orders", "method": {"name": "r²SCAN+rVV10", "program": "our DFT code", "known_error": "On metals with no moment on V to Ni or in an f shell in our tests, it told rightly whether a magnet has a net moment or is an antiferromagnet in 4 of 7, gave moments to 7 of 18 that have no magnetic order, and made weak magnets' moments several times too large. Its competing phases and elements may have used any of our builds. Put on one zero, their energies agreed within 0.13 meV per atom in nine of ten, but about one magnetic run in fifty ended in another state."}, "notes": ["The values leave out spin–orbit coupling.", "Pr is calculated as trivalent, with its 4f electrons held in the core, so their moment and levels are left out. Its PAW file is pslibrary's, regenerated with an added f projector that was set by agreement with VASP.", "The ground state's values with spin–orbit coupling are our DFT code's without it, plus the changes that VASP finds in r²SCAN, since our DFT code can't add it with our PAW files that hold 4f electrons in the core."], "caution": "Some of these results are doubtful; see the notes after them.", "structure": {"cell": {"a": 9.537, "c": 6.592}, "sites": [["Pr", "4d", "1/3", "2/3", 0], ["Pr", "6g", 0.2496, 0, 0.25], ["Bi", "6g", 0.6145, 0, 0.25]], "relaxed_in": "r²SCAN+rVV10", "starting_structure": "a calculated one from the Materials Project"}, "values": {"magnetic_order_without_4f_moments": "none", "kind_of_order_is_decided_in_this_method": true, "net_moment_without_4f_moments_μB_per_formula_unit": 0.0}, "ground_state": {"method": "r²SCAN+rVV10", "program": "our DFT code", "energy_above_hull_meV_per_atom": 0}, "notes_on_the_results": {"notes": ["Learned potentials relaxed some other structures of this formula and put them higher, and DFT didn't calculate them, so one may still be lower.", "Weak moments appear on a coarse mesh of k-points, but not on the finest."]}}